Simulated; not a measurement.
{"formula": "Ag2Te2Se5", "space_group": "Ima2", "property": "relaxed structure and formation energy", "method": {"name": "r²SCAN+rVV10", "program": "dft"}, "notes": ["A learned potential took the relaxation's first steps, and DFT finished it. No distortion of lower symmetry was looked for, except any that an order of spins or orbitals brings, so the crystal may be unstable against one.", "The values with spin–orbit coupling rest on a further run, with no atom moved. All the others leave it out.", "The hull is built from a list of measured and predicted phases of these elements, in the same method. Most of those were relaxed by a learned potential and then loosely by DFT, which in a few left the potential's cell as it was.", "In our tests the cohesive energies of 22 transition metals missed by 0.4 eV per atom on average, and a compound carries its elements' errors in proportion.", "A label such as Te1 counts that element's sites, in the structure's order.", "The formation energy is relative to fcc Ag, trigonal Te and trigonal Se.", "Our list of phases has no other structure of this formula, so none was compared.", "r²SCAN+rVV10 puts Cu's and Ag's filled d levels too high, so such a compound's gap is typically 0.6 to 1.1 eV too narrow, and can close."], "caution": "Some of these results are doubtful; see the notes after them.", "structure": {"cell": {"a": 17.647, "b": 6.85, "c": 8.263}, "sites": [["Ag", "8c", 0.1303, 0.06, 0], ["Te", "4a", 0, 0, 0.4825], ["Te", "4b", 0.25, 0.5558, 0.9638], ["Se", "4b", 0.25, 0.2407, 0.116], ["Se", "8c", 0.0566, 0.2346, 0.2885], ["Se", "8c", 0.138, 0.7096, 0.1126]], "relaxed_in": "r²SCAN+rVV10", "before_relaxation": {"source": "a calculated one from the Alexandria database", "space_group": "Ima2", "cell": {"a": 18.046, "b": 6.903, "c": 8.597}, "sites": [["Ag", "8c", 0.1299, 0.068, 0], ["Te", "4a", 0, 0, 0.4708], ["Te", "4b", 0.25, 0.5579, 0.9583], ["Se", "4b", 0.25, 0.2423, 0.1078], ["Se", "8c", 0.0577, 0.2372, 0.2859], ["Se", "8c", 0.1373, 0.7108, 0.0971]]}}, "values": {"formation_energy_eV_per_atom": 0.011, "energy_above_hull_meV_per_atom": 75, "cohesive_energy_eV_per_atom": 2.75, "band_gap_eV": 0.24, "gap_is_direct": false, "least_direct_gap_eV": 0.33, "density_g_per_cm3": 5.76, "volume_Å3_per_atom": 27.75, "magnetic_order": "none", "formation_energy_with_spin_orbit_eV_per_atom": 0.015, "band_gap_with_spin_orbit_eV": 0.19, "least_direct_gap_with_spin_orbit_eV": 0.31, "dimensions_of_bonding": 3, "is_polar": true, "nearest_neighbours_Å": {"Te–Se": 2.48, "Ag–Se": 2.58}, "neighbours": {"Ag": "4 Se (3 at 2.58 to 2.63 and 1 at 2.97 Å) [AgSe₄, with angles of 83 to 141°]", "Te1": "4 Se (2 at 2.48 and 2 at 3.02 Å, the nearest two 99° apart)", "Te2": "3 Se (1 at 2.50 and 2 at 2.56 Å) [TeSe₃ trigonal pyramid]", "Se1": "1 Te at 2.50 Å and 2 Ag at 2.63 Å", "Se2": "1 Te at 2.48 Å and 2 Ag at 2.59 and 2.97 Å", "Se3": "2 Te at 2.56 and 3.02 Å and 1 Ag at 2.58 Å"}, "lowest_mixture_of_other_formulas": [{"formula": "AgSe2", "space_group": "Pa-3", "share_of_atoms": 0.667, "formation_energy_eV_per_atom": -0.088, "structure_is_by_analogy": true}, {"formula": "Te2Se", "space_group": "C2", "share_of_atoms": 0.333, "formation_energy_eV_per_atom": -0.019, "structure_is_from": "our own calculations"}], "energy_above_that_mixture_meV_per_atom": 75}, "notes_on_the_results": {"notes": ["With a gap as narrow as this crystal's, r²SCAN+rVV10 can put the wrong valley lowest, as it does in Ge.", "Through its 4 Se, Ag shares corners with 3 Ag (Ag–Se–Ag 107 to 123°) and 5 Te. Through its 4 Se, Te1 shares corners with 6 Ag and 2 Te (Te–Se–Te 105°). Through its 3 Se, Te2 shares corners with 4 Ag and 2 Te (Te–Se–Te 105°).", "No moments survive from a start with parallel spins.", "The band gap is indirect, from a point near k = (0.45, 0, 0) to Γ. At their nearest, the two edges' k-points lie 0.16 Å⁻¹ apart. The least direct gap lies at Γ. Here k is in the reciprocal axes of the conventional cell.", "Spin–orbit coupling changes the gap by at most a third, and on average narrows the direct gaps by under a third of the least one, so the bands are taken not to be inverted by it. Its band edges weren't searched for again with spin–orbit coupling, so its gap with that may be too wide."], "on_the_method": {"known_error": "On compounds with a large volume per atom in our tests, it missed measured formation enthalpies by 0.06 eV per atom and volumes by 1.7% on average. Its competing phases and elements may have used any of our builds. Put on one zero, their energies agreed within 0.13 meV per atom in nine of ten, but about one magnetic run in fifty ended in another state."}}, "run_times": {"relaxation_and_ground_state": ["The learned potential PET-MAD, first guess at the structure, which DFT may not use (18 atoms): 11 s on 4 vCPUs (AMD EPYC).", "r²SCAN+rVV10 single point, 4 runs (18 atoms, 24 k-points): from 27 s (light settings) to 71 s (spin-polarised) on 4 vCPUs (Intel Xeon), summing to 2.9 min.", "r²SCAN+rVV10 single point, 2 runs (18 atoms): 27 s (128 k-points) and 33 s (96 k-points) on 16 vCPUs (Intel Xeon).", "r²SCAN+rVV10 relaxation (18 atoms, 48 k-points, 9 steps): 51 s on 16 vCPUs (Intel Xeon).", "r²SCAN+rVV10 single point with band energies, 2 runs (18 atoms, 48 k-points): 36 s (bands at 62 k-points) and 40 s (bands at 33 k-points) on 16 vCPUs (Intel Xeon).", "r²SCAN+rVV10+SOC single point with band energies (18 atoms, 24 k-points, bands at 11 k-points): 52 s on 16 vCPUs (Intel Xeon).", "Together these used 76 vCPU-minutes."]}}